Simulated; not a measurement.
{"formula": "Ba8CuSi16", "space_group": "Pm", "property": "orbital make-up of the electronic states", "method": {"name": "r²SCAN, with Löwdin's projections of the states", "program": "our DFT code", "known_error": "In our tests on 61 crystals, our DFT code and VASP agreed within 0.05 eV on a centre and 1 point on a share nine times in ten, but another choice of orbitals often changes a share by 10 to 60% of itself, and typically moves a centre by 0.1 eV, or by 0.3 for an early metal's d and 0.7 for a metal's p."}, "notes": ["Our DFT code projects the states on free atoms' orbitals, made orthogonal by Löwdin's method, and our own script averages over energy, so counts and shares are approximate.", "A shell's centre is the mean energy of the middle 80% of its filled states, over all its element's atoms, and its marks are the means around their 10% and 90% points. Its count includes its share of the bonds, so a formally empty shell has one too.", "Energies are from the Fermi level, and states are counted down to −12 eV, or −17 for Ba 5p and Si 3p. A shell may have gaps between its marks, so its centre is a mean and needn't be a level. Weight in a distant band can pull a mark far out, and the centre too.", "Densities of states are of both spins, and are converged to about 5%, except beside narrow peaks and in dips. Those at the Fermi level are averaged over about 0.1 eV, so beside a steep edge they take in its tail.", "The rest of the states lies in shells that aren't named, such as most elements' outer s, or in no orbital, as between the atoms. Most metals' empty p shells aren't projected on, so their neighbours' counts and shares take in part of that weight.", "The empty d shell of Ba is projected on for the shares, and not for the counts.", "The d shell of Ba is wide enough to take in part of the neighbours' states, so its weight at the Fermi level can be too high.", "These states are calculated without spin–orbit coupling, which would split Ba 5p."], "structure": {"cell": {"a": 9.215, "b": 6.76, "c": 11.572, "beta": 90.51}, "sites": [["Ba", "1a", 0, 0, 0], ["Ba", "1a", 0.148, 0, 0.604], ["Ba", "1a", 0.4667, 0, 0.3265], ["Ba", "1a", 0.6538, 0, 0.7211], ["Ba", "1b", 0.1249, 0.5, 0.2206], ["Ba", "1b", 0.2924, 0.5, 0.8192], ["Ba", "1b", 0.63, 0.5, 0.1096], ["Ba", "1b", 0.7896, 0.5, 0.5091], ["Cu", "1a", 0.7154, 0, 0.139], ["Si", "1a", 0.046, 0, 0.3211], ["Si", "1a", 0.3387, 0, 0.8784], ["Si", "1a", 0.5404, 0, 0.0058], ["Si", "1a", 0.8318, 0, 0.444], ["Si", "1b", 0.2261, 0.5, 0.503], ["Si", "1b", 0.439, 0.5, 0.3824], ["Si", "1b", 0.7291, 0.5, 0.8244], ["Si", "1b", 0.9419, 0.5, 0.9463], ["Si", "2c", 0.3276, 0.1795, 0.0574], ["Si", "2c", 0.4411, 0.3236, 0.5616], ["Si", "2c", 0.8371, 0.1955, 0.2722], ["Si", "2c", 0.9439, 0.3236, 0.7671]], "relaxed_in": "r²SCAN", "starting_structure": "a calculated one from the Materials Project"}, "values": {"filled_shells": {"Ba 5p": {"electrons_per_atom": 6.0, "centre_eV": -14.36, "lower_mark_eV": -14.6, "upper_mark_eV": -13.9}, "Cu 3d": {"electrons_per_atom": 9.8, "centre_eV": -4.2, "lower_mark_eV": -4.7, "upper_mark_eV": -3.2}, "Si 3p": {"electrons_per_atom": 3.1, "centre_eV": -3.29, "lower_mark_eV": -8.8, "upper_mark_eV": -1.6}}, "states_at_the_fermi_level_per_eV_per_atom": 0.16, "mean_states_per_eV_per_atom_in_ranges_from_the_fermi_level": {"−1.5 to 0 eV": 0.1, "−0.3 to 0 eV": 0.082, "0 to 0.3 eV": 0.41, "0 to 1.5 eV": 0.56}, "shares_at_the_fermi_level_percent": {"Ba 5d": 51, "Si 3p": 40, "the rest": 8}, "states_at_the_fermi_level_per_eV_per_atom_of_its_element": {"Ba 5d": 0.25, "Cu 3d": 0.012, "Si 3p": 0.099}}, "ground_state": {"method": "r²SCAN", "program": "our DFT code", "energy_above_hull_meV_per_atom": 31, "magnetic_order": "none"}, "notes_on_the_results": {"notes": ["Within 1.5 eV of the Fermi level the density of states, per eV and atom and averaged over about 0.1 eV, is highest (0.71) at +1.35 eV. Unaveraged, it is under 0.002, as in a gap or a very light band, from about −1.15 to −0.45 eV.", "The remaining notes are on the crystal's structure and ground state.", "The ground state's Fermi level lies about 0.4 eV above a gap of about 0.7 eV, with 1 electron between them for every 25 atoms."]}, "run_times": {"this_property": ["Our DFT code, r²SCAN single point with density of states, 2 runs (25 atoms, 72 k-points, 420-point k-mesh for the density of states): 3.4 to 3.6 min each on 16 vCPUs (AMD EPYC).", "Of these, the runs added for the analysis of the shells (methods run: r²SCAN) used 57 vCPU-minutes.", "Of these, the runs added for the analysis of the Fermi level (methods run: r²SCAN) used 55 vCPU-minutes.", "A calculation may also rest on runs that weren't added for it."]}}